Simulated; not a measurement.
{"material": "amorphous Sb₉Se₉₁", "nominal_atomic_percent": {"Sb": 9.0, "Se": 91.0}, "how_its_cells_were_made": "A learned potential (a NEP) cooled 6 melts of about 100 atoms (starting temperature 1200 K) at 0.7 K/ps, under 0.3 GPa, and another, PET-MAD, annealed them. VASP, in r²SCAN+rVV10 without spin, then relaxed each glass's atoms and volume at 0 K. The melts were cooled under a load, which was chosen to bring six trial glasses near their measured densities. So fast a quench leaves more disorder than a real glass has, and the composition may really crystallise or unmix.", "cells": 6, "density": {"method": "The volume that VASP's r²SCAN+rVV10 gave after the learned potential's quench.", "known_error": "It was about 4% under the measured density in 32 chalcogenide glasses and films.", "g_per_cm3": 4.45}, "thermal_conductivity": {"method": "Calculated by the harmonic theory of Allen and Feldman, in r²SCAN+rVV10 without spin, by our plane-wave PAW DFT code. That relaxed each cell's atoms again at its volume, to 0.003 eV/Å, and found its force constants by perturbation theory, at 300 eV and Γ. They were interpolated to 4×4×4 wavevectors, with the long-ranged forces of the Born charges. Those forces are left out in cells 1 and 4, where the filled and empty levels at that k-point, which may be a defect's, lie within 0.5 eV, and the levels there are smeared by 0.05 eV. A mode's diffusivity sums its couplings to the others by the heat flux, and we gave that sum's delta function a Gaussian's standard deviation of 0.32 to 0.35 meV, which is four spacings of the lower half of the modes. The modes have Bose–Einstein statistics, and the structure is frozen at every temperature. Anharmonicity, the long free paths of sound waves, any electrons' heat and a film's interfaces are left out.", "known_error": "It usually reads low, and it failed its check on changes. For about 35 chalcogenide glasses and films at room temperature, it gave a median of about 0.75 of the measured value, and 0.6 to 1.15 for eight in ten. Most bulk selenides read about 0.7, as did Ge₂Sb₂Te₅, the best-measured film, while one laboratory's films and two Te-rich glasses mostly read high. It followed the changes among bulk Ge–Ga–Se glasses, but among like tellurides it did worse than assuming none. Other temperatures are unchecked, and many such glasses soften or crystallise below 600 K.", "numerical_tests": "In tests on about ten chalcogenide cells, another k-point moved the value at 300 K by up to 4%, and the recommended 500 eV by about 1% at most. Leaving out the Born charges' forces lowered it by 2 to 6%. VASP's force constants, with our own sum, gave 7% more in one cell. Twice the atoms moved GeSe₂'s by −1 ± 3%.", "cautions": ["Some of these results are doubtful; see the notes after them."], "at_300_k_w_per_m_k": 0.134, "its_standard_error_over_the_cells": 0.005, "by_cell_at_300_k_w_per_m_k": {"1": 0.154, "2": 0.124, "3": 0.141, "4": 0.134, "5": 0.123, "6": 0.126}, "thermal_diffusivity_at_300_k_mm2_per_s": 0.104, "by_temperature_w_per_m_k": {"100 K": 0.125, "150 K": 0.13, "200 K": 0.132, "250 K": 0.133, "300 K": 0.134, "400 K": 0.134, "500 K": 0.135, "600 K": 0.135}, "notes_on_the_results": {"cautions": ["In cells 1, 5 and 6, some interpolated modes away from Γ are imaginary, and are left out.", "Cell 6: It had an imaginary mode of 8.1 cm⁻¹ at Γ, and was pushed along that and relaxed again."]}}, "minimum_thermal_conductivity": {"method": "Cahill and Pohl's formula, for comparison, with the speeds of sound from Voigt's averages of VASP's r²SCAN+rVV10 elastic constants. For those a learned potential proposed how the ions follow a strain.", "known_error": "It reads high. For about 35 chalcogenides, the value at 300 K was a median 1.3 times the measured one, and 1.1 to 2.1 for eight in ten. Such cells' Young's moduli average about 14% under the measured ones, so the speeds are probably a little low.", "longitudinal_and_transverse_speeds_km_per_s": [2.01, 1.07], "at_300_k_w_per_m_k": 0.23, "at_high_temperature_w_per_m_k": 0.23}, "thermodynamics": {"method": "Our harmonic sums over the same r²SCAN+rVV10 modes of our DFT code, at constant volume.", "known_error": "They weren't checked against measurements. They leave out anharmonicity, expansion, the glass transition and the configurational entropy.", "heat_capacity_j_per_g_k": {"100 K": 0.223, "150 K": 0.258, "200 K": 0.275, "250 K": 0.284, "300 K": 0.289, "400 K": 0.294, "500 K": 0.296, "600 K": 0.298}, "vibrational_entropy_at_300_k_j_per_k_and_mole_of_atoms": 45.3, "zero_point_energy_mev_per_atom": 23.3}, "vibrations": {"method": "Our sums over the same harmonic r²SCAN+rVV10 modes and Allen–Feldman diffusivities of our DFT code, with the cells pooled. A participation ratio is 1 where all atoms share a mode's energy equally.", "known_error": "They weren't checked against measurements. In four cells of various glasses, VASP's wavenumbers agreed within about 5 cm⁻¹ (root mean square). So small a cell describes the lowest band poorly, and overstates a localised mode's participation ratio.", "columns": ["per cent of the modes", "their mean diffusivity in mm²/s", "per cent of the conductivity at 300 K", "their mean participation ratio at Γ", "per cent of the infrared intensity at Γ, by the Born charges of cells 2, 3, 5 and 6"], "by_wavenumber_per_cm": {"0 to 20": [4.2, 0.387, 16.4, 0.41, 0.6], "20 to 40": [12.0, 0.237, 28.4, 0.5, 1.9], "40 to 60": [12.9, 0.169, 21.8, 0.49, 3.9], "60 to 80": [11.0, 0.12, 13.1, 0.44, 5.6], "80 to 100": [9.5, 0.089, 8.3, 0.38, 7.6], "100 to 120": [8.5, 0.065, 5.4, 0.29, 6.2], "120 to 140": [6.1, 0.033, 1.9, 0.18, 6.4], "140 to 160": [2.0, 0.019, 0.4, 0.1, 7.7], "160 to 180": [2.1, 0.017, 0.3, 0.07, 10.7], "180 to 200": [3.7, 0.016, 0.5, 0.08, 17.8], "200 to 220": [6.2, 0.019, 1.1, 0.12, 13.3], "220 to 240": [6.3, 0.018, 1.1, 0.13, 6.8], "240 to 260": [7.3, 0.013, 0.8, 0.11, 7.0], "260 to 280": [7.1, 0.008, 0.5, 0.08, 3.9], "280 to 300": [1.0, 0.003, 0.0, 0.03, 0.6]}}, "run_times": ["r²SCAN+rVV10 relaxation, perturbation theory and Allen–Feldman sums in our DFT code, 2 runs (98 to 104 atoms): 978 to 1,195 s each on 16 vCPUs (AMD EPYC).", "r²SCAN+rVV10 relaxation, perturbation theory with a field and Allen–Feldman sums in our DFT code, 4 runs (97 to 103 atoms): 1,008 to 4,108 s each on 16 vCPUs (AMD EPYC)."]}